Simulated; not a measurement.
{"formula": "Li8AuIn2", "space_group": "R-3m", "property": "Mössbauer parameters", "of": {"nucleus": "197Au"}, "method": {"name": "r²SCAN", "program": "dft", "known_error": "Those of linear gold(I) were 11 to 38% too small, and those of square-planar gold(III) up to 1.9 mm/s off, most of all where the measured one is near zero."}, "notes": ["Spin–orbit coupling is left out, which can move the gradients at and beside Au and In. In our tests it moved some heavy elements' by next to nothing, and Bi's in Bi₂Se₃ by over half.", "The line was fitted to shifts from −1.47 to +2.45 mm/s, so one outside that range may be further off."], "values": {"sites": {"Au": {"isomer_shift_mm_per_s": null, "quadrupole_splitting_mm_per_s": 1.17, "Vzz_1e21_V_per_m2": 11.0, "asymmetry": 0, "Vzz_axis": "along c (towards a neighbouring Li)"}}}, "structure": {"cell": {"a": 4.633, "c": 30.689}, "sites": [["Li", "6c", 0, 0, 0.0849], ["Li", "6c", 0, 0, 0.1751], ["Li", "6c", 0, 0, 0.2678], ["Li", "6c", 0, 0, 0.3593], ["Au", "3a", 0, 0, 0], ["In", "6c", 0, 0, 0.4527]], "relaxed_in": "r²SCAN", "starting_structure": "a calculated one from the Open Quantum Materials Database"}, "ground_state": {"method": "r²SCAN", "program": "dft", "energy_above_hull_meV_per_atom": 9, "magnetic_order": "none"}, "notes_on_the_results": {"notes": ["The parameters are for atoms at rest. Velocities are for the γ ray of 77.3 keV. The splitting has the sign of eQVzz, for the ground level's tabulated quadrupole moment Q of +547 mb (Stone, IAEA, INDC(NDS)-0833, 2021).", "At Au the isomer shift comes out as +5.70 mm/s.", "At Au, a coarser mesh of k-points changes the quadrupole splitting by 0.13 mm/s.", "By Löwdin's projections in the DFT code, Au's d orbitals hold 9.88 electrons, and dxy + dx²−y² − (dxz + dyz)/2 − dz² is 0.00, with z along the axis of Vzz. These counts move charge from anions to cations, so they compare only between sites with like neighbours, and to about 0.03 electron. A positive imbalance makes Vzz more positive, but uneven p orbitals, which aren't counted, often outweigh it.", "The isomer shift is against a source in Pt, from the density at the nucleus by a straight line that is fitted to the measured shifts of 12 sites. It misses those by nearly a fifth of their range, so the shift isn't given as a value."]}, "run_times": {"this_property": ["r²SCAN single point with electric field gradients (11 atoms, 1,323 k-points): 40 s on 4 vCPUs (Intel Xeon).", "r²SCAN single point with electric field gradients on a coarser k-mesh as a check (11 atoms, 578 k-points): 8 s on 4 vCPUs (Intel Xeon).", "r²SCAN single point (11 atoms, 578 k-points): 26 s on 4 vCPUs (Intel Xeon).", "Together these used 4.9 vCPU-minutes."]}}